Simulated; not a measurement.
{"formula": "NiRh2S4", "space_group": "Fd-3m", "property": "Raman spectrum", "method": {"name": "harmonic modes at Γ, from force constants by displacements in r²SCAN", "program": "The DFT code, with our own scripts for the modes and their symmetries", "known_error": "In our tests on 8 metals, half of 23 measured Raman lines were met within 2.1%, but three were 13 to 15% off."}, "notes": ["Only a few kinds of bond are examined in naming a mode's motion, so it may also stretch others.", "The lines' areas aren't calculated.", "The magnetic order has less symmetry than the atoms, and the modes are averaged over its domains, so any splitting that it causes is left out.", "Scattering by magnons is left out.", "The k-points can move a metal's low modes far: in our tests a denser mesh raised one by half in one metal, and made a large imaginary one real in another.", "The remaining notes are on the crystal's structure and ground state.", "Without a U, r²SCAN can turn an insulating sulfide or selenide with moments into a metal, as r²SCAN did GaV₄S₈ in our tests, though most such metals had no gap in HSE06 either."], "caution": "Some of these results are doubtful; see the notes after them.", "values": {"lines_allowed_by_symmetry": 5, "strongest_line_cm-1": null, "strongest_line_percent_of_area": null, "strongest_line_efficiency_1e-9_per_cm_per_sr": null, "total_efficiency_1e-9_per_cm_per_sr": null, "lines": [{"frequency_cm-1": 159, "symmetry": "T2g", "kinetic_energy_and_motion": "Ni 84%, S 16%"}, {"frequency_cm-1": 262, "symmetry": "Eg", "kinetic_energy_and_motion": "S 100%"}, {"frequency_cm-1": 324, "symmetry": "T2g", "kinetic_energy_and_motion": "S 85%; stretches Ni–S"}, {"frequency_cm-1": 359, "symmetry": "A1g", "kinetic_energy_and_motion": "S 100%; stretches Ni–S"}, {"frequency_cm-1": 364, "symmetry": "T2g", "kinetic_energy_and_motion": "S 99%"}], "optical_modes_by_where_symmetry_allows_them": {"Raman": "A1g + Eg + 3T2g", "infrared": "4T1u", "neither Raman nor infrared": "2A2u + 2Eu + T1g + 2T2u"}}, "structure": {"origin_choice": 2, "cell": {"a": 9.682}, "sites": [["Ni", "8a", 0.125, 0.125, 0.125], ["Rh", "16d", 0.5, 0.5, 0.5], ["S", "32e", 0.2554, 0.2554, 0.2554]], "relaxed_in": "r²SCAN", "starting_structure": "a calculated one from the Materials Project"}, "ground_state": {"method": "r²SCAN", "program": "dft", "energy_above_hull_meV_per_atom": 0, "magnetic_order": "antiferromagnetic"}, "notes_on_the_results": {"notes": ["In r²SCAN the crystal has no gap, so any laser would be in resonance.", "A separate calculation of its harmonic spectrum, by frozen waves, found no imaginary mode at its own wavevectors.", "The remaining notes are on the crystal's structure and ground state.", "Only some starts reach its moments, and DFT often gives such a metal moments that the real one lacks, so this one's may not be real."]}, "run_times": {"this_property": ["r²SCAN finite-difference Γ-point phonons with their ground state (28 atoms, 242 k-points, spin-polarised): 99 min on 16 vCPUs (AMD EPYC)."]}}